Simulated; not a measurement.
{"formula": "MoCr2C", "space_group": "Cmcm", "property": "surface energy and work function", "of": {"face": "(0 0 1)", "termination": "Cr, with MoC at 1.28 Å beneath it as cut"}, "method": {"name": "r²SCAN on a slab", "program": "dft", "known_error": "In our r²SCAN tests, work functions were 0.2 eV too low on average and up to 0.7 (37 faces of 16 crystals), and five elements' mean surface energies within 21% of measurement; compounds' are untested."}, "notes": ["The slab has no spin, so any moment that Cr would take up at the face is left out.", "The surface stress is rough: in our test on one face of a metal, it went from 0.8 to 1.9 N/m with the mesh and the thickness.", "The slab is bare and stoichiometric. A learned potential (PET-OMat) chose its cut and starting positions, from which r²SCAN relaxed it. A reconstruction may have been missed, and no other thickness was tried.", "The remaining notes are on the crystal's structure and ground state.", "r²SCAN puts the magnetic metals Cr, Fe and Co too low in energy beside many of their compounds, so one that has been made can seem unstable, most of all where that element is among its competing phases."], "structure": {"cell": {"a": 2.923, "b": 8.537, "c": 6.708}, "sites": [["Mo", "4c", 0, 0.0602, 0.25], ["Cr", "8f", 0, 0.3503, 0.0589], ["C", "4c", 0, 0.7661, 0.25]], "relaxed_in": "r²SCAN", "starting_structure": "a calculated one from the Alexandria database", "slab": {"atoms": 16, "thickness_A": 13.4, "surface_cell": {"a": 2.92, "b": 4.51, "gamma": 71.1}}}, "values": {"surface_energy_J_per_m2": 3.48, "work_function_eV": 4.16, "tensile_surface_stress_averaged_over_directions_N_per_m": 2.7, "outer_atoms_move_out_from_slab_middle_A": {"Cr": -0.22}}, "ground_state": {"method": "r²SCAN", "program": "dft", "energy_above_hull_meV_per_atom": 162, "magnetic_order": "none"}, "notes_on_the_results": {"notes": ["The cut breaks 32.1 Mo–Cr (2.65 Å), 24.0 Cr–Cr (2.39 to 2.68 Å) and 16.0 Cr–C (2.30 Å) bonds per nm², for the two new faces together."]}, "run_times": {"this_property": ["The learned potential PET-OMat, first guess at the structure, which DFT may not use (8 atoms): 9 s on 4 vCPUs (Intel Xeon).", "The learned potential PET-OMat, screening and relaxations of candidate slabs, 3 runs (at most 112 atoms): from 30 s (1 face) to 2.2 min (13 faces) on 16 vCPUs, summing to 3.4 min.", "r²SCAN relaxation in a fixed cell, 3 runs (cell with vacuum): from 18 s (16 atoms, 104 k-points, 7 steps) to 66 s (64 atoms, 30 k-points, 10 steps) on 16 vCPUs (AMD EPYC), summing to 1.7 min.", "r²SCAN single point, 6 runs: from 10 s (8 atoms, 3,610 k-points) to 48 s (8 atoms, 2,835 k-points) on 16 vCPUs, summing to 2.4 min.", "Together these used 2.0 vCPU-hours.", "These runs were for 3 cuts of its faces together."]}}